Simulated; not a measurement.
{"material": "rutile TiO₂ with 2 Sc for Ti and 1 O vacancy in 12 formula units, in the lowest arrangement found, stress-free", "wanted": "its permittivity, soft modes and gap, as a capacitor's dielectric", "series": ["rutile TiO₂ with 2 M for Ti and 1 O vacancy in 12 formula units, in the lowest arrangement found, stress-free: M changes", "rutile TiO₂ with n times 2 Sc for Ti and 1 O vacancy, in the lowest arrangement found, stress-free: the share changes"], "method": "Plane-wave PAW DFT in VASP 6.6.1 (a patched build, r10 and r13), at 0 K and without spin, in a neutral periodic cell, Ti₁₀Sc₂O₂₃. It has a cutoff of 600 eV, mostly the GW potentials, a correction for Pulay stress, and 8 k-points, moved a quarter of a step off Γ. The learned potential PET-MAD relaxed all 38 distinct arrangements of the added and missing atoms. It then searched for distortions from 212 shaken starts, and PBEsol relaxed its lowest 6 minima and went on from the lowest. The arrangements had two searches, of which the second and longer favoured symmetric ones, and replaced the first only if PBEsol put it 3 meV per formula unit lower. As the cell repeats, its added Sc atoms form endless sheets of sites under 4.7 Å apart. Each functional relaxed the atoms and the lattice itself, and went on downhill wherever a vibration at Γ was unstable, alone or with a strain, whose stiffness was taken from the learned potential. So only distortions with this cell's period were tried. Force constants are by central differences: along all 102 directions in PBEsol, and along the soft and polar ones (16 in r²SCAN+rVV10 and 20 in the LDA) in the others, with PBEsol's between the rest. Optical permittivities and Born charges are by perturbation theory, which VASP doesn't have for meta-GGAs. So each permittivity that is labelled r²SCAN+rVV10 has that functional's structure and forces, but PBEsol's optical part and Born charges on that structure. For fields of 1 MV/cm, the atoms are relaxed at fixed strain under the field's forces on their zero-field Born charges, with the symmetry that the field leaves. Gaps are on a finer mesh through Γ. A hybrid's is for the r²SCAN+rVV10 structure, as PBEsol's gap there plus the hybrid's change from it on a coarse mesh. The dielectric-dependent hybrid is PBE0 with its share of exact exchange set to 1 over PBEsol's mean optical permittivity there.", "definitions": "Permittivities are relative and at fixed strain, for one domain with classical ions at 0 K, and have no part from moving walls, hopping defects or carriers. a, b and c are the conventional axes of the ideal rutile structure, as this cell deforms them. Where it shears them, values along a, b and c are along the three perpendicular directions that lie nearest to them. A mean is a third of the trace. A numerical range is for every force constant being 0.1 eV/Å² stiffer or softer, and a permittivity is given as over a value where a direction that carries a dipole is too flat to resolve. The permittivity between two fields is the change in electric displacement over the change in field, each applied to the relaxed cell. An axis's soft mode is the lowest transverse vibration that gives at least a tenth of the ions' permittivity along it, or else the one that gives most. Where several give about a tenth, a slight change in the forces can change which that is. A negative frequency is an imaginary one. A polar distortion is one that allows a polarisation which the ions on their ideal sites wouldn't, and may be only a dopant's off-centring. Shifts are from the nearest ideal sites, less the anions' mean shift. Their polarisation has no part from the electrons, and includes that of the atoms that move around a dopant or vacancy, which isn't ferroelectricity. Space groups hold within 0.012 Å, and coordinations are Hoppe's effective ones. A cell's framework is the bonds of the cations on Ti's sites, up to 1.3 times each one's mean length. The cell counts as its phase while it keeps most of the ideal framework's bonds, gains few others, and keeps roughly its shape, so it may be tilted, distorted, or rebuilt around a dopant.", "known_errors": ["Against measurements, where the first method is judged by marks that were set beforehand. In these checks alone, a cell with any polar distortion counts as having a 1/ε of 0, since none of the measured crystals is ferroelectric.", "1/ε of rutile, anatase, SnO₂ and GeO₂ at room temperature, in r²SCAN+rVV10, PBEsol and the LDA: 7 values are off by a mean 27%, 31% and 21%, or with signs −23%, −31% and −19% (mark 20%). That misses.", "1/ε of rutile, titanates and BaZrO₃ under 50 K, in r²SCAN+rVV10, PBEsol and the LDA: 6 values are off by a mean 32%, 49% and 31%, or with signs −27%, −49% and −2.7% (mark 20%). That misses.", "1/ε between undoped oxides or their axes, in r²SCAN+rVV10, PBEsol and the LDA: 20 changes are off by 23%, 24% and 26% of their mean size (mark 50%); the sign is right in 20, 20 and 20 of 20 (mark 80%). That passes. Scored again afterwards, with each polar cell's own permittivity: 20 changes are off by 24%, 26% and 26% of their mean size; the sign is right in 20, 19 and 20 of 20.", "1/ε with doping or alloying, in rutile, perovskites and MgO, where Al in rutile has only a sign, in r²SCAN+rVV10, PBEsol and the LDA: 7 changes are off by 132%, 122% and 136% of their mean size (mark 50%); the sign is right in 8, 5 and 7 of 10 (mark 80%). That misses. Scored again afterwards, with each polar cell's own permittivity: 7 changes are off by 62%, 72% and 63% of their mean size; the sign is right in 8, 6 and 7 of 10.", "SrTiO₃'s permittivity between ±1 MV/cm at room temperature, from a fit that is probably extrapolated, and which of two directions in rutile a field lowers more, in r²SCAN+rVV10, PBEsol and the LDA: 1 value is off by 39%, 54% and 17%, or with signs 39%, 54% and 17% (mark 30%); the sign is right in 1, 1 and 1 of 1 (mark 100%). That misses.", "Undoped oxides' soft modes at room temperature, in r²SCAN+rVV10, PBEsol and the LDA: 11 values are off by a mean 17%, 27% and 15%, or with signs −14%, −27% and −9% (mark 15%). That misses.", "Undoped oxides' lattice constants at room temperature, in r²SCAN+rVV10, PBEsol and the LDA: 12 values are off by a mean 0.2%, 0.3% and 1.2%, or with signs −0.2%, −0.3% and −1.2% (mark 0.5%). That passes.", "Undoped oxides' optical permittivity, which for the first method is PBEsol's on its structure, in r²SCAN+rVV10, PBEsol and the LDA: 7 values are off by a mean 15%, 16% and 15%, or with signs 15%, 16% and 15% (mark 10%). That misses.", "Undoped oxides' gaps, mostly optical ones, in HSE06, the dielectric-dependent hybrid, r²SCAN+rVV10, PBEsol and the LDA: 18 values are off by a mean 8%, 6%, 29%, 42% and 40%, or with signs −2.6%, 3.0%, −29%, −42% and −40% (mark 10%); 11 changes are off by 38%, 20%, 38%, 48% and 43% of their mean size (mark 50%); the sign is right in 10, 11, 10, 9 and 10 of 11 (mark 80%). That passes.", "Undoped rutile TiO₂ is much too soft here. Its permittivity in r²SCAN+rVV10 is about 270 along a and 440 along c, against a measured 90 and 167 at room temperature, and 115 and 251 at 4 K (Samara and Peercy). So it probably turns polar too readily with strain or dopants. In PBEsol even the stress-free crystal distorts, by its vibration at (½, ½, ¼), which the real one doesn't.", "A ferroelectric cell's permittivity is that of one frozen domain. So a dopant or strain that makes it more polar can lower it here, and yet raise it at room temperature, by bringing the Curie point nearer. No such permittivity has a check against measurements.", "A finer k-mesh moved a soft mode's force constant by up to 0.1 eV/Å² in rutile, anatase and SrTiO₃, which is about 3% of a permittivity of 100, and 30% of one of 1,000. Equivalent axes can differ by as much. Four cases were repeated whole on finer meshes, which moved their gaps by under 1%.", "In the first 63 repeats in Quantum ESPRESSO, with other potentials, PBEsol's 1/ε differed by a median 3%. Soft crystals differed more: KTaO₃'s permittivity was about 330 here and 2,500 there, and BaO's 109 and 75.", "A doped cell is one arrangement, and not an average over them. So the arrangement, and the cell's shape, can decide the sign of a change, and of a trend with the share.", "The learned potential slightly favours polar forms. Of the first 135 cells that were searched again from another seed, two ended lower, by 1 and 4 meV per formula unit. "], "doubts": ["Some of these results are doubtful; see the notes after them."], "static_permittivity_along_a_b_c": {"r²SCAN+rVV10": [54.6, 54.6, 78.2], "PBEsol": [58.2, 58.2, 76.7], "LDA": [62.1, 62.1, 104]}, "mean_static_permittivity": {"r²SCAN+rVV10": 62.5, "PBEsol": 64.4, "LDA": 75.9}, "principal_static_permittivities": {"r²SCAN+rVV10": [37.7, 71.4, 78.4], "PBEsol": [39.7, 76.2, 77.2], "LDA": [56.7, 67.4, 104]}, "optical_permittivity_along_a_b_c": {"PBEsol on the r²SCAN+rVV10 structure": [6.22, 6.22, 6.99], "PBEsol": [6.16, 6.16, 6.94], "LDA": [6.33, 6.33, 7.11]}, "along c (the most polarisable axis in PBEsol)": {"static_permittivity's_numerical_range": {"r²SCAN+rVV10": [75.0, 82.0], "PBEsol": [73.7, 80.1], "LDA": [97.0, 112]}, "permittivity_between_fields_of_±1_MV_per_cm": {"r²SCAN+rVV10": 150, "PBEsol": 164, "LDA": 149}, "polarisation_gained_in_each_field_uC_per_cm2": {"r²SCAN+rVV10": [5.79, 20.53], "PBEsol": [5.79, 23.06], "LDA": [6.91, 19.33]}, "energy_stored_in_each_field_J_per_cm3": {"r²SCAN+rVV10": [2.77, 9.31], "PBEsol": [2.79, 8.21], "LDA": [3.17, 7.55]}}, "soft_mode_along_a_b_c_per_cm": {"r²SCAN+rVV10": [202, 202, 89], "PBEsol": [192, 192, 89], "LDA": [67, 67, 67]}, "its_share_of_the_ions'_permittivity": {"r²SCAN+rVV10": [0.19, 0.19, 0.36], "PBEsol": [0.17, 0.17, 0.36], "LDA": [0.18, 0.18, 0.1]}, "the_cell's_lowest_and_highest_optical_vibration_per_cm": {"PBEsol": [82, 827]}, "gap_eV": {"r²SCAN+rVV10": 2.26, "PBEsol": 1.88, "LDA": 1.85, "HSE06": 3.49, "dielectric-dependent hybrid": 3.32}, "dielectric-dependent_hybrid's_share_of_exact_exchange": 0.154, "space_group": {"r²SCAN+rVV10": "Pm, whose arrangement is itself polar", "PBEsol": "Pm, whose arrangement is itself polar", "LDA": "Pm, whose arrangement is itself polar"}, "a_b_c_A": {"r²SCAN+rVV10": [4.618, 4.618, 3.025], "PBEsol": [4.625, 4.625, 3.016], "LDA": [4.577, 4.577, 2.993]}, "angles_deg": {"r²SCAN+rVV10": [90.1, 89.9, 92.4], "PBEsol": [90.0, 90.0, 92.5], "LDA": [90.1, 89.9, 92.2]}, "volume_per_formula_unit_A3": {"r²SCAN+rVV10": 32.22, "PBEsol": 32.23, "LDA": 31.33}, "mean_polar_shift_of_Ti_along_a_b_c_A": {"r²SCAN+rVV10": [-0.034, 0.034, 0.012], "PBEsol": [-0.036, 0.036, 0.017], "LDA": [-0.029, 0.029, 0.006]}, "polarisation_of_the_ions'_shifts_by_formal_charges_uC_per_cm2": {"r²SCAN+rVV10": 7.0, "PBEsol": 7.7, "LDA": 5.9}, "what_explains_them_in_r²SCAN+rVV10": {"by_element": {"Sc": {"mean_bond_A": 2.094, "shortest_bond_A": 2.061, "coordination": 6.0, "largest_shift_A": 0.11, "mean_PBEsol_born_charge_along_a_b_c_e": [4.23, 4.23, 5.15]}, "Ti": {"mean_bond_A": 1.927, "shortest_bond_A": 1.754, "coordination": 5.4, "largest_shift_A": 0.37, "mean_PBEsol_born_charge_along_a_b_c_e": [5.62, 5.62, 6.5]}, "O": {"largest_shift_A": 0.19, "mean_PBEsol_born_charge_along_a_b_c_e": [-2.81, -2.81, -3.27]}}, "framework's_bonds": {"ideal": 69, "lost": 0, "new": 0}, "cations_on_the_sites_beside_each_anion_vacancy": ["Ti Ti Ti"], "valence_edge": {"over_the_mean_potential_at_the_oxygen_cores_eV": 122.68, "elements'_shares": {"O": 0.98}}, "conduction_edge": {"over_the_mean_potential_at_the_oxygen_cores_eV": 124.94, "elements'_shares": {"Ti": 0.89, "O": 0.09}}}, "changes": {"from": "rutile TiO₂, stress-free", "1000 over the mean static permittivity": {"r²SCAN+rVV10": 12.9, "PBEsol": 13.4, "LDA": 9.1, "methods_agree_on_the_sign": "yes"}, "the permittivity between fields of ±1 MV/cm along the most polarisable axis": {"r²SCAN+rVV10": -154.0, "PBEsol": -251.0, "LDA": -123.0, "methods_agree_on_the_sign": "yes"}, "the gap, in eV": {"r²SCAN+rVV10": 0.05, "PBEsol": 0.01, "LDA": 0.01, "HSE06": 0.09, "dielectric-dependent hybrid": 0.32, "methods_agree_on_the_sign": "too close to tell"}}, "r²SCAN+rVV10_structure": {"cell_A": [[4.521, 4.521, 0.0], [4.712, -4.712, 0.004], [-0.004, 0.004, -9.075]], "fractional_positions": {"Sc": "0.0000 0.4988 0.8347; 0.5000 0.0177 0.8356", "Ti": "0.0000 0.4664 0.5003; 0.0000 0.4787 0.1707; 0.0000 0.9800 0.6594; 0.5000 0.0268 0.4999; 0.0000 0.9758 0.3239; 0.5000 0.9471 0.1705; 0.0000 0.0114 0.9927; 0.5000 0.4969 0.6681; 0.5000 0.5315 0.3588; 0.5000 0.5305 0.9787", "O": "0.0000 0.1859 0.8365; 0.0000 0.8137 0.8329; 0.2018 0.5001 0.6544; 0.0000 0.1955 0.4981; 0.0000 0.8073 0.4950; 0.2026 0.4917 0.3315; 0.0000 0.1940 0.1689; 0.0000 0.7985 0.1720; 0.2104 0.4919 0.0164; 0.5000 0.3269 0.8336; 0.3012 0.0114 0.6525; 0.6988 0.0114 0.6525; 0.5000 0.3166 0.4969; 0.3082 0.0078 0.3283; 0.6918 0.0078 0.3283; 0.3038 0.0041 0.0191; 0.6962 0.0041 0.0191; 0.5000 0.7009 0.8272; 0.5000 0.7077 0.5026; 0.5000 0.6726 0.1715; 0.7982 0.5001 0.6544; 0.7974 0.4917 0.3315; 0.7896 0.4919 0.0164"}}, "notes_on_the_results": {"doubts": ["In r²SCAN+rVV10, PBEsol and the LDA a field of 1 MV/cm seems to switch the cell to another polarisation or form, which may even lie slightly lower, so the permittivity between the fields includes that jump, and may not be reversible.", "In r²SCAN+rVV10, PBEsol and the LDA the cell is polar, so its permittivity may be a frozen ferroelectric's, and far from that at room temperature."]}, "run_times": ["a search with the learned potential PET-MAD, 3 runs (35 atoms): 182 to 333 s each on 16 vCPUs (AMD EPYC, Intel Xeon).", "a search with the learned potential PET-MAD, 3 runs (35 atoms): 190 to 454 s each on 32 vCPUs (AMD EPYC, Intel Xeon).", "PBEsol relaxation in VASP, 22 runs (35 atoms): 183 to 1,135 s each on 32 vCPUs (AMD EPYC, Intel Xeon).", "PBEsol forces on displaced atoms in VASP, 33 runs (35 atoms): 1,028 to 6,308 s each on 32 vCPUs (AMD EPYC, Intel Xeon).", "r²SCAN+rVV10 relaxation in VASP, 6 runs (35 atoms): 885 to 1,362 s each on 32 vCPUs (AMD EPYC, Intel Xeon).", "PBEsol permittivity and Born charges by perturbation theory in VASP, 4 runs (35 atoms): 1,083 to 3,751 s each on 32 vCPUs (AMD EPYC, Intel Xeon).", "r²SCAN+rVV10 forces on displaced atoms in VASP, 30 runs (35 atoms): 647 to 2,027 s each on 32 vCPUs (AMD EPYC, Intel Xeon).", "LDA relaxation in VASP, 5 runs (35 atoms): 430 to 1,015 s each on 32 vCPUs (AMD EPYC).", "LDA forces on displaced atoms in VASP, 15 runs (35 atoms): 304 to 1,994 s each on 32 vCPUs (AMD EPYC, Intel Xeon).", "r²SCAN+rVV10 relaxation under constant forces in VASP, 8 runs (35 atoms): 540 to 1,733 s each on 32 vCPUs (AMD EPYC, Intel Xeon).", "r²SCAN+rVV10 levels on a fine mesh in VASP (35 atoms): 440 s on 32 vCPUs (Intel Xeon).", "PBEsol relaxation under constant forces in VASP, 2 runs (35 atoms): 232 to 929 s each on 32 vCPUs (Intel Xeon).", "PBEsol levels on a fine mesh in VASP, 5 runs (35 atoms): 292 to 680 s each on 32 vCPUs (AMD EPYC, Intel Xeon).", "LDA permittivity and Born charges by perturbation theory in VASP (35 atoms): 1,027 s on 32 vCPUs (AMD EPYC).", "LDA relaxation under constant forces in VASP, 2 runs (35 atoms): 243 to 1,138 s each on 32 vCPUs (AMD EPYC, Intel Xeon).", "LDA levels on a fine mesh in VASP (35 atoms): 242 s on 32 vCPUs (Intel Xeon).", "HSE06 single point in VASP, 4 runs (35 atoms): 717 to 1,404 s each on 32 vCPUs (AMD EPYC, Intel Xeon).", "dielectric-dependent hybrid single point in VASP (35 atoms): 1,153 s on 32 vCPUs (AMD EPYC)."]}